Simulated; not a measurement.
{"material": "amorphous SiO₂/largely crystalline HfO₂ with an oxide layer of 50% Al and 50% Ho, at 10.9×10¹⁴ cations/cm²", "family": "thinner and thicker dipole layers between amorphous silica and largely crystalline hafnia", "design": {"dopant": "Al", "codopant": "Ho", "share": 50, "cations": 12}, "added_cations_1e14_per_cm2": {"Al": 5.44, "Ho": 5.44}, "method": "Learned potentials made this structure. NEP89 quenched the two films, and PET-MAD relaxed them, and then, with every mass set to 25 u, melted the middle of the stack at 5000 K, held it at 3200 K for 4.5 ps, cooled it to 1400 K in 9 ps and then to 100 K, and relaxed it. r²SCAN in our DFT code at 500 eV (PAW, Γ point, dipole correction) then relaxed it for up to 12 steps, towards 0.12 eV/Å. Atoms tagged 0 stayed where the potentials put them, and those tagged 2 moved as one body. The undoped stacks' and crystalline oxides' values were calculated beforehand in our DFT code, with the same PAW files. A threshold shift is the vacuum step of a blank, which is the same stack with a layer of HfO₂, less this stack's. The learned potential is poor for open 4f shells, so it melted Y in place of Ho, and only the DFT relaxation tells the two apart. There Ho is trivalent, with its 4f electrons held in the core, so their levels are left out of the gap. The blank's layer has as many cations as this one. What HSE06 adds to the blank is taken from a blank with eight. No cell was tested for whether bonds still join the silica to the hafnia.", "check_against_measurements": "At this dose the method failed its check. With La, Al and Y, mean shifts from the blank were 0.37 V off, where predicting no shift gives 0.29, though the three came out in the measured order. From the stack with no layer, which wasn't the check's zero, they were 0.20 V off. The measured values were interpolated or scaled from other doses, and the other elements and quantities are unchecked at this one. Measured with Al alone, in other stacks: +40 mV for each 10¹⁴/cm² (Suarez-Segovia et al., IEEE Electron Device Letters), and +0.12 V for 0.56 nm of its oxide (Zheng et al., IEEE Transactions on Electron Devices, 2022). No measured shift was compared for Ho.", "limits": "There is no silicon channel, gate metal or fixed charge, and the layer was put at the interface by hand. The potentials have no explicit long-range electrostatics. PET-MAD's energies favour large dipoles more than r²SCAN's do, so it probably exaggerates differences between layers. The slab's free faces can set its gap. The melt's height is fixed by an assumed volume for each oxide, which the added thickness mostly repeats.", "note": "This is one small glass. Its step scatters from glass to glass by 0.6 to 1.2 V, depending on the layer, so only the mean of many is a prediction. A state's shares are as our DFT code divides it among the atoms, and another division would give other shares.", "caution": "Some of these results are doubtful; see the notes after them.", "zero_of_the_shifts": "The blank only adds HfO₂ to HfO₂, which should shift nothing, yet its vacuum step lies 0.41 ± 0.05 V from that of the stack with no layer, for an unknown cause. So the zero of these shifts is unsure by about that much, and those from the blank were mostly more negative than the measured ones. This layer's mean shift is negative from the blank and positive from the stack with no layer, so the calculation doesn't show which way it moves a threshold.", "threshold_shift_of_all_cells_V": {"mean": -0.282, "standard_error": 0.087, "cells": 128, "mean_from_the_stack_with_no_layer": 0.128}, "r2SCAN": {"vacuum_step_hafnia_less_silica_eV": -1.755, "slab_gap_eV": 4.201, "highest_filled_state_shares": {"Si": 0.0, "O": 0.96, "Hf": 0.03, "Al": 0.01, "Ho": 0.0}, "lowest_empty_state_shares": {"Si": 0.0, "O": 0.41, "Hf": 0.59, "Al": 0.0, "Ho": 0.0}, "threshold_shift_V": 0.068, "largest_force_left_eV_per_angstrom": 0.096, "dopants": {"Al": {"effective_coordination_number": 4.6, "oxygen_bond_angstrom": 1.824, "share_of_its_oxygens_on_Si": 0.14, "share_of_its_oxygens_on_Hf": 0.67}, "Ho": {"effective_coordination_number": 4.99, "oxygen_bond_angstrom": 2.261, "share_of_its_oxygens_on_Si": 0.53, "share_of_its_oxygens_on_Hf": 0.6}}, "Si_O_Si_bridges": 39, "oxygens_on_one_Si": 18, "O_O_bonds": 0}, "structure_from_the_learned_potentials": {"cell_angstrom": [10.5, 10.5, 30.0], "elements": "Si O Si O O O O O O Si O O O O Si Si O Si O Si O O O O Si O Si Si O O Si O O Si Si Si O O O Si O Si O O O Si Si Si Si O O O O O O O O O O O Si Si O O Si O O Si O O O O Hf O O O O O O O O O O O Hf Hf Hf O Hf O O O O O Hf Hf O O Hf O Hf O O O Hf O O O O Hf Hf O O Hf O O O O Hf Hf O O Hf Hf O O Hf O O Hf O O O Hf Hf O O O Hf O Hf O Hf O O Al Al O Ho Al Al O O O Ho Ho Ho O O Al O Al O Ho O O Ho O O O O O O O", "tags": "111010101100101011100001100001100000100110101101111001101110001000011100111121222112111212221112212122221211222122212111211211122111122112212222111111111111111111111111111111", "positions_angstrom": [[6.882, 10.34, 14.222], [10.281, 1.144, 10.41], [2.664, 9.136, 11.507], [9.895, 1.526, 6.281], [5.428, 6.269, 11.879], [2.95, 8.216, 5.559], [8.341, 0.453, 14.68], [3.954, 6.67, 8.983], [6.769, 2.886, 12.676], [0.993, 0.828, 14.667], [7.539, 0.433, 5.512], [5.524, 9.154, 5.484], [1.934, 7.687, 11.809], [8.316, 4.594, 7.924], [7.914, 9.498, 11.55], [4.426, 3.384, 8.807], [9.55, 3.602, 12.326], [7.204, 4.65, 9.102], [1.882, 2.545, 10.618], [0.412, 2.685, 6.824], [1.203, 8.597, 7.47], [1.874, 0.763, 8.448], [1.94, 2.366, 6.407], [7.107, 6.141, 9.729], [6.411, 7.049, 10.878], [10.326, 4.081, 6.259], [7.068, 9.426, 5.954], [8.041, 10.284, 8.553], [0.317, 2.795, 8.453], [5.655, 8.257, 10.067], [6.091, 0.285, 17.47], [9.375, 7.399, 7.504], [2.1, 6.208, 7.053], [9.219, 7.242, 5.887], [4.06, 9.236, 6.213], [2.875, 1.327, 7.258], [0.62, 9.727, 14.57], [3.12, 4.274, 8.478], [8.546, 5.795, 5.562], [0.088, 0.379, 11.804], [6.891, 10.302, 12.542], [1.636, 7.568, 6.28], [7.619, 7.918, 11.615], [5.764, 4.244, 8.453], [7.69, 3.734, 10.369], [7.979, 3.762, 11.965], [8.265, 1.59, 6.389], [4.314, 8.22, 9.191], [0.822, 6.975, 10.766], [4.711, 2.81, 10.287], [7.657, 10.18, 10.104], [0.289, 7.352, 5.354], [3.415, 0.221, 6.214], [10.35, 6.114, 11.685], [3.218, 9.058, 10.012], [9.588, 9.929, 8.218], [0.709, 6.008, 16.455], [7.449, 9.908, 17.882], [9.395, 9.836, 12.101], [7.849, 1.303, 7.968], [10.303, 8.498, 8.267], [2.657, 5.803, 8.528], [1.57, 5.97, 9.727], [7.112, 9.356, 7.586], [8.732, 4.411, 6.38], [4.313, 8.902, 7.764], [8.168, 8.371, 5.352], [1.03, 1.785, 9.496], [1.462, 10.165, 11.507], [0.051, 8.072, 9.827], [4.19, 2.051, 7.904], [7.878, 3.098, 5.888], [9.274, 9.06, 15.488], [9.323, 2.877, 17.955], [1.65, 3.068, 14.608], [1.416, 6.969, 18.559], [0.683, 4.274, 24.646], [7.539, 8.156, 20.246], [4.185, 4.274, 24.647], [0.684, 9.523, 24.647], [9.436, 1.865, 22.637], [4.324, 3.071, 20.502], [7.692, 5.185, 12.806], [7.685, 9.522, 24.646], [5.19, 4.802, 16.779], [9.57, 5.69, 13.512], [5.924, 6.821, 20.348], [4.186, 9.522, 24.647], [2.473, 6.992, 20.314], [5.936, 9.84, 22.827], [5.933, 1.867, 22.638], [9.436, 9.839, 22.826], [7.106, 3.184, 19.87], [4.438, 8.083, 19.676], [2.544, 3.563, 20.813], [2.434, 8.372, 24.218], [4.182, 7.082, 24.585], [8.612, 7.624, 16.821], [9.436, 3.123, 24.22], [0.348, 8.713, 16.952], [4.185, 5.707, 23.117], [7.687, 4.273, 24.648], [7.687, 7.081, 24.587], [4.186, 1.833, 24.594], [9.327, 6.842, 20.526], [2.435, 4.592, 22.829], [5.823, 6.016, 15.394], [9.957, 8.427, 19.445], [9.436, 4.587, 22.825], [5.935, 3.122, 24.22], [9.436, 8.372, 24.218], [1.398, 3.719, 17.176], [0.685, 7.081, 24.591], [4.186, 0.46, 23.121], [2.429, 7.118, 22.633], [4.188, 5.925, 21.059], [0.686, 1.832, 24.593], [3.778, 9.822, 12.465], [8.028, 4.307, 18.623], [0.698, 1.957, 18.085], [2.437, 1.87, 22.639], [3.438, 8.422, 14.893], [8.439, 9.883, 19.585], [2.435, 3.124, 24.222], [2.045, 9.012, 19.956], [2.138, 0.28, 18.164], [3.762, 9.98, 19.254], [5.936, 4.59, 22.829], [5.936, 7.116, 22.635], [5.869, 1.851, 20.551], [7.544, 0.52, 20.923], [3.487, 5.704, 17.03], [7.674, 5.706, 20.937], [7.686, 0.457, 23.12], [0.685, 5.709, 23.117], [4.256, 0.362, 20.969], [10.12, 0.31, 18.854], [7.685, 1.831, 24.589], [0.687, 0.46, 23.12], [2.479, 4.979, 19.469], [7.687, 5.707, 23.118], [9.438, 7.115, 22.635], [5.935, 8.372, 24.217], [2.436, 9.844, 22.83], [5.345, 0.381, 14.323], [1.951, 5.38, 17.799], [0.769, 4.38, 15.536], [9.536, 4.248, 15.05], [5.096, 1.584, 11.9], [3.333, 2.585, 14.62], [10.229, 7.08, 17.626], [6.581, 1.35, 16.431], [1.106, 5.437, 13.953], [9.394, 5.85, 18.747], [8.458, 2.429, 15.926], [1.561, 7.545, 14.96], [1.278, 3.523, 12.405], [4.558, 3.481, 15.452], [7.109, 8.894, 14.961], [0.855, 9.463, 18.616], [9.723, 7.528, 14.324], [3.84, 9.939, 14.255], [7.127, 3.983, 16.926], [6.4, 7.771, 16.736], [5.383, 0.939, 18.785], [0.686, 6.101, 21.062], [5.537, 4.827, 13.446], [0.163, 1.36, 15.977], [0.452, 1.342, 13.123], [6.212, 5.997, 18.459], [5.014, 9.562, 17.266], [1.272, 2.459, 19.896], [3.822, 2.991, 12.978], [2.71, 0.83, 14.718]]}, "structure_after_r2SCAN": {"cell_angstrom": [10.5, 10.5, 30.0], "elements": "Si O Si O O O O O O Si O O O O Si Si O Si O Si O O O O Si O Si Si O O Si O O Si Si Si O O O Si O Si O O O Si Si Si Si O O O O O O O O O O O Si Si O O Si O O Si O O O O Hf O O O O O O O O O O O Hf Hf Hf O Hf O O O O O Hf Hf O O Hf O Hf O O O Hf O O O O Hf Hf O O Hf O O O O Hf Hf O O Hf Hf O O Hf O O Hf O O O Hf Hf O O O Hf O Hf O Hf O O Al Al O Ho Al Al O O O Ho Ho Ho O O Al O Al O Ho O O Ho O O O O O O O", "tags": "111010101100101011100001100001100000100110101101111001101110001000011100111121222112111212221112212122221211222122212111211211122111122112212222111111111111111111111111111111", "positions_angstrom": [[6.728, 10.408, 14.126], [10.225, 1.118, 10.336], [2.565, 9.096, 11.474], [9.895, 1.526, 6.281], [5.307, 6.264, 11.818], [2.95, 8.216, 5.559], [8.221, 0.469, 14.538], [3.954, 6.67, 8.983], [6.678, 2.815, 12.637], [0.862, 0.806, 14.539], [7.539, 0.433, 5.512], [5.524, 9.154, 5.484], [1.838, 7.647, 11.83], [8.316, 4.594, 7.924], [7.8, 9.495, 11.525], [4.426, 3.384, 8.807], [9.441, 3.559, 12.262], [7.193, 4.653, 9.088], [1.861, 2.479, 10.624], [0.412, 2.685, 6.824], [1.203, 8.597, 7.47], [1.874, 0.763, 8.448], [1.94, 2.366, 6.407], [7.086, 6.133, 9.746], [6.339, 7.04, 10.866], [10.326, 4.081, 6.259], [7.068, 9.426, 5.954], [8.041, 10.284, 8.553], [0.317, 2.795, 8.453], [5.611, 8.277, 10.066], [5.878, 0.306, 17.222], [9.375, 7.399, 7.504], [2.1, 6.208, 7.053], [9.219, 7.242, 5.887], [4.06, 9.236, 6.213], [2.875, 1.327, 7.258], [0.493, 9.717, 14.422], [3.12, 4.274, 8.478], [8.546, 5.795, 5.562], [-0.012, 0.353, 11.732], [6.747, 10.334, 12.449], [1.636, 7.568, 6.28], [7.528, 7.911, 11.638], [5.764, 4.244, 8.453], [7.626, 3.679, 10.321], [7.873, 3.69, 11.914], [8.265, 1.59, 6.389], [4.276, 8.22, 9.186], [0.765, 6.942, 10.734], [4.699, 2.818, 10.283], [7.603, 10.161, 10.075], [0.289, 7.352, 5.354], [3.415, 0.221, 6.214], [10.237, 6.056, 11.56], [3.115, 8.986, 9.983], [9.588, 9.929, 8.218], [0.54, 6.03, 16.252], [7.185, 9.889, 17.703], [9.279, 9.844, 12.074], [7.849, 1.303, 7.968], [10.303, 8.498, 8.267], [2.657, 5.803, 8.528], [1.564, 5.964, 9.718], [7.112, 9.356, 7.586], [8.732, 4.411, 6.38], [4.313, 8.902, 7.764], [8.168, 8.371, 5.352], [1.009, 1.762, 9.48], [1.341, 10.095, 11.465], [0.03, 8.074, 9.821], [4.19, 2.051, 7.904], [7.878, 3.098, 5.888], [9.11, 9.065, 15.296], [9.12, 2.877, 17.75], [1.539, 3.103, 14.475], [1.195, 6.986, 18.352], [0.452, 4.336, 24.39], [7.338, 8.196, 20.049], [3.954, 4.336, 24.39], [0.453, 9.585, 24.39], [9.205, 1.927, 22.38], [4.104, 3.11, 20.254], [7.552, 5.132, 12.7], [7.454, 9.584, 24.389], [5.02, 4.848, 16.626], [9.419, 5.699, 13.376], [5.712, 6.878, 20.104], [3.955, 9.585, 24.39], [2.254, 7.026, 20.086], [5.704, 9.902, 22.57], [5.702, 1.929, 22.38], [9.205, 9.902, 22.569], [6.846, 3.223, 19.6], [4.265, 8.143, 19.394], [2.321, 3.55, 20.604], [2.203, 8.434, 23.961], [3.95, 7.144, 24.328], [8.412, 7.64, 16.622], [9.205, 3.185, 23.962], [0.151, 8.72, 16.747], [3.954, 5.77, 22.86], [7.456, 4.335, 24.39], [7.456, 7.143, 24.33], [3.955, 1.895, 24.337], [9.098, 6.877, 20.276], [2.204, 4.654, 22.572], [5.644, 6.03, 15.212], [9.748, 8.466, 19.238], [9.205, 4.649, 22.568], [5.704, 3.184, 23.963], [9.205, 8.434, 23.961], [1.198, 3.746, 17.017], [0.454, 7.143, 24.334], [3.956, 0.523, 22.864], [2.198, 7.18, 22.376], [3.982, 5.994, 20.805], [0.455, 1.894, 24.336], [3.672, 9.82, 12.401], [7.841, 4.327, 18.39], [0.492, 1.968, 17.87], [2.206, 1.932, 22.382], [3.266, 8.419, 14.776], [8.221, 9.911, 19.362], [2.204, 3.186, 23.965], [1.845, 9.04, 19.707], [1.918, 0.298, 17.907], [3.55, 10.015, 18.98], [5.705, 4.652, 22.572], [5.705, 7.178, 22.378], [5.639, 1.876, 20.287], [7.314, 0.57, 20.672], [3.305, 5.719, 16.878], [7.45, 5.736, 20.687], [7.455, 0.52, 22.863], [0.454, 5.772, 22.86], [4.029, 0.394, 20.703], [9.895, 0.329, 18.614], [7.454, 1.893, 24.332], [0.456, 0.522, 22.863], [2.223, 4.994, 19.298], [7.456, 5.769, 22.861], [9.207, 7.177, 22.378], [5.704, 8.435, 23.96], [2.205, 9.906, 22.573], [5.182, 0.436, 14.191], [1.757, 5.406, 17.613], [0.621, 4.397, 15.369], [9.389, 4.262, 14.914], [4.966, 1.562, 11.877], [3.204, 2.587, 14.519], [10.036, 7.086, 17.404], [6.463, 1.339, 16.197], [0.956, 5.439, 13.798], [9.209, 5.865, 18.518], [8.314, 2.464, 15.725], [1.396, 7.55, 14.755], [1.133, 3.518, 12.32], [4.404, 3.453, 15.392], [6.93, 8.932, 14.801], [0.64, 9.487, 18.389], [9.579, 7.532, 14.15], [3.705, 9.943, 14.191], [6.962, 3.994, 16.698], [6.209, 7.797, 16.529], [5.138, 0.998, 18.5], [0.456, 6.167, 20.829], [5.41, 4.787, 13.326], [0.005, 1.382, 15.804], [0.353, 1.35, 13.017], [6.044, 6.052, 18.22], [4.795, 9.608, 16.96], [1.085, 2.422, 19.686], [3.757, 3.02, 12.909], [2.565, 0.839, 14.613]]}, "notes_on_the_results": {"known_limit": "Where our DFT code holds a lanthanide's 4f shell in the core, it uses pslibrary's PAW files with an added f projector. That projector was set by agreement with VASP, so a repeat in VASP isn't wholly independent. "}, "run_times": ["melt and quench of 2 cells with the learned potential PET-MAD, 64 runs (174 atoms): 2,247 to 5,195 s each on 4 vCPUs (AMD EPYC, Intel Xeon).", "r²SCAN relaxation in our DFT code, 128 runs (174 atoms): 154 to 872 s each on 16 vCPUs (AMD EPYC, Intel Xeon).", "HSE06 single point in our DFT code, 4 runs (174 atoms): 819 to 1,365 s each on 16 vCPUs (AMD EPYC, Intel Xeon)."]}